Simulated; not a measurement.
{"formula": "Cs2UIBr5", "space_group": "I4mm", "property": "electric field gradients and quadrupole couplings", "method": {"name": "r²SCAN+U (U = 1 eV on uranium)", "program": "dft", "known_error": "In our tests on 74 crystals, none a known magnet or with a U, 83 quadrupole couplings lay typically 10% from the measured ones, but small ones can be far off, and in four salts with nearly degenerate d orbitals Fe's Mössbauer splittings were mostly 1.6 to 3 times too large."}, "notes": ["The gradients are for atoms at rest. Vzz is the tensor's principal value of largest size. A coupling is the size of eQVzz/h, for the isotope's tabulated quadrupole moment Q (Stone, IAEA, INDC(NDS)-0833, 2021). A site's number counts its element's sites in the structure's order.", "Spin–orbit coupling is left out, which can move the gradients at and beside U and I. In our tests it moved some heavy elements' by next to nothing, and Bi's in Bi₂Se₃ by over half.", "The remaining notes are on the crystal's structure and ground state.", "The ground state's moments on uranium are the spins alone, without the orbital moments that spin–orbit coupling brings. The real moments on uranium, and their order, may be quite different, or they may vanish.", "In our tests on UO₂, CeO₂ and CeF₃, the gap in r²SCAN+U was about 1 to 3 eV too narrow (against the measured gaps in Chen and Kaltsoyannis, J. Phys. Chem. C 126, 11426, 2022; Lukens et al., Chemical Science, 2023; and Itoh et al., Journal of Luminescence, 2009).", "With spin–orbit coupling a gap in r²SCAN+U is usually too narrow, so it needn't be nearer the real one than the gap without.", "r²SCAN+U can choose the wrong magnetic order, or give one to a crystal that really has none."], "caution": "The crystal's structure or ground state is in some doubt; see the notes after the results.", "structure": {"cell": {"a": 8.027, "c": 11.514}, "sites": [["Cs", "4b", 0, 0.5, 0], ["U", "2a", 0, 0, 0.2485], ["I", "2a", 0, 0, 0.5126], ["Br", "2a", 0, 0, 0.0059], ["Br", "8c", 0.2448, 0.2448, 0.2527]], "relaxed_in": "r²SCAN+U (U = 1 eV on uranium)", "starting_structure": "a calculated one from the Alexandria database"}, "values": {"sites": {"Cs": {"Vzz_1e21_V_per_m2": -1.45, "asymmetry": 0.15, "isotope": "133Cs", "quadrupole_coupling_size_MHz": 0.121, "highest_NQR_line_MHz": 0.026}, "U": {"Vzz_1e21_V_per_m2": null}, "I": {"Vzz_1e21_V_per_m2": 10.2, "asymmetry": 0.02, "isotope": "127I", "quadrupole_coupling_size_MHz": 169, "highest_NQR_line_MHz": 50.7}, "Br1": {"Vzz_1e21_V_per_m2": 5.66, "asymmetry": 0.09, "Vzz_axis": "towards a neighbouring U", "isotope": "79Br", "quadrupole_coupling_size_MHz": 42.3, "highest_NQR_line_MHz": 21.2}, "Br2": {"Vzz_1e21_V_per_m2": 5.78, "asymmetry": 0.03, "Vzz_axis": "towards a neighbouring U", "isotope": "79Br", "quadrupole_coupling_size_MHz": 43.2, "highest_NQR_line_MHz": 21.6}}}, "ground_state": {"method": "r²SCAN+U", "program": "dft", "energy_above_hull_meV_per_atom": 4, "magnetic_order": "ferromagnetic", "kind_of_order_is_decided_in_this_method": false}, "notes_on_the_results": {"notes": ["In 10²¹ V/m², Vzz comes out as +7.57 (asymmetry 0.21) at U. That isn't given as a value, since the f shell may be partly filled, and this calculation can't be relied on for which of its orbitals are filled.", "By Löwdin's projections, Br1's p orbital along the axis of Vzz holds 1.72 electrons, and the two across it 1.81 each on average; Br2's p orbital along the axis of Vzz holds 1.71 electrons, and the two across it 1.80 each on average. These counts move charge from anions to cations, so they compare only between sites with like neighbours, and to about 0.03 electron. In our tests an imbalance of under 0.2 electron followed the gradient poorly.", "The gradients are those of the magnetic state, whose order, uneven filling of the orbitals or slight distortion can give a site a gradient or an asymmetry that the structure's symmetry forbids. Where it makes a site's atoms differ, the largest is given. Vzz runs from −1.45 to −1.35 at Cs. An NQR line leaves out the hyperfine field of that order, which would split it.", "The remaining notes are on the crystal's structure and ground state.", "The magnetic order is undecided, since the lowest states are too close to rank with confidence. The spins lie 8.0 Å or more apart and hardly couple, so they would be paramagnetic at all but the lowest temperatures.", "The gap depends on the order: in r²SCAN+U and on the same k-points, another state, with opposed spins and no net moment, has a gap that is 0.06 eV wider.", "An order of the f orbitals strains the crystal by up to 0.4% and shifts atoms by up to 0.04 Å, which is averaged out in the structure that is given.", "The electrons with a U may settle in several states, and this is the lowest that a search found in this cell."]}, "run_times": {"this_property": ["r²SCAN+U single point with electric field gradients (9 atoms, 120 k-points, spin-polarised): 56 s on 16 vCPUs (Intel Xeon).", "r²SCAN+U single point (9 atoms, 120 k-points, spin-polarised): 59 s on 16 vCPUs (Intel Xeon).", "Together these used 31 vCPU-minutes."]}}